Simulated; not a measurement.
{"formula": "PtSbS4", "space_group": "C2/m", "property": "Bader charges", "method": {"name": "r²SCAN+rVV10, with Bader's analysis of the density", "program": "our DFT code", "known_error": "In our tests on over 100 crystals, our DFT code's and VASP's mean charges of an element differed by 0.01 e in the median, and by about 0.3 e at most, in perchlorates, where our DFT code's match a calculation with all the electrons."}, "notes": ["Sites are numbered by element in the order of the structure's list, and are given only where an element's atoms differ by 0.05 e or more.", "A Bader charge is not an oxidation state: in a salt it's usually smaller, and in an alloy it also counts how the atoms share the space.", "Our own script averages the atoms' charges, and gives any maximum of the density on a bond between two like atoms of a non-metal or metalloid to those atoms.", "Electrons between the atoms, as in an electride, count as an atom's unless the density has a maximum there.", "The values leave out spin–orbit coupling."], "values": {"mean_charges_e": {"Pt": 0.52, "Sb": 1.45, "S": -0.49}, "charges_of_unlike_sites_e": {"S1": -0.57, "S2": -0.41}, "mean_basin_volumes_Å3": {"Pt": 15.8, "Sb": 17.0, "S": 23.6}}, "structure": {"cell": {"a": 11.545, "b": 3.603, "c": 6.229, "beta": 100.82}, "sites": [["Pt", "2a", 0, 0, 0], ["Sb", "2d", 0, 0.5, 0.5], ["S", "4i", 0.1284, 0, 0.3496], ["S", "4i", 0.3814, 0, 0.0982]], "relaxed_in": "r²SCAN+rVV10", "starting_structure": "a calculated one from the Alexandria database"}, "ground_state": {"method": "r²SCAN+rVV10", "program": "our DFT code", "energy_above_hull_meV_per_atom": 77, "magnetic_order": "none"}, "run_times": {"this_property": ["Our DFT code, r²SCAN+rVV10 single point with Bader charges (6 atoms, 768 k-points): 11 s on 16 vCPUs (AMD EPYC)."]}}